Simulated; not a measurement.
{"formula": "Zr2Ta4In3C3", "space_group": "C2/c", "property": "relaxed structure and formation energy", "method": {"name": "r²SCAN", "program": "dft", "known_error": "On alloys and other crystals with few anions or none in our tests, it missed measured formation enthalpies by 0.05 eV per atom and volumes by 1.5% on average. Its competing phases and elements may have used any of our builds. Put on one zero, their energies agreed within 0.13 meV per atom in nine of ten, but about one magnetic run in fifty ended in another state."}, "notes": ["A learned potential took the relaxation's first steps, and DFT finished it. No distortion of lower symmetry was looked for, except any that an order of spins or orbitals brings, so the crystal may be unstable against one.", "The values with spin–orbit coupling rest on a further run, with no atom moved. All the others leave it out.", "The hull is built from a list of measured and predicted phases of these elements, in the same method. Most of those were relaxed by a learned potential and then loosely by DFT, which in a few left the potential's cell as it was.", "In our tests the cohesive energies of 22 transition metals missed by 0.4 eV per atom on average, and a compound carries its elements' errors in proportion.", "The states at the Fermi level are averaged over about 0.1 eV.", "A label such as Ta1 counts that element's sites, in the structure's order.", "The formation energy is relative to ω-Zr (lower in r²SCAN than its usual form), bcc Ta, tetragonal In and graphite.", "Our list of phases has no other structure of this formula, so none was compared."], "structure": {"cell": {"a": 9.63, "b": 5.553, "c": 14.974, "beta": 102.51}, "sites": [["Zr", "8f", 0.0496, 0.0812, 0.9079], ["Ta", "8f", 0.1102, 0.4101, 0.0799], ["Ta", "8f", 0.2263, 0.4195, 0.4199], ["In", "4e", 0, 0.555, 0.25], ["In", "8f", 0.1813, 0.0968, 0.2516], ["C", "4c", 0.25, 0.25, 0], ["C", "8f", 0.0856, 0.2562, 0.4999]], "relaxed_in": "r²SCAN", "before_relaxation": {"source": "a calculated one from the Open Quantum Materials Database", "space_group": "C2/c", "cell": {"a": 9.673, "b": 5.58, "c": 15.044, "beta": 102.5}, "sites": [["Zr", "8f", 0.0501, 0.0814, 0.9086], ["Ta", "8f", 0.1101, 0.4105, 0.0801], ["Ta", "8f", 0.2262, 0.4195, 0.42], ["In", "4e", 0, 0.5593, 0.25], ["In", "8f", 0.1794, 0.0953, 0.2515], ["C", "4c", 0.25, 0.25, 0], ["C", "8f", 0.0857, 0.2568, 0.5]]}}, "values": {"formation_energy_eV_per_atom": -0.619, "energy_above_hull_meV_per_atom": 21, "cohesive_energy_eV_per_atom": 6.72, "band_gap_eV": 0.0, "states_at_fermi_level_per_eV_per_atom": 0.29, "unenhanced_sommerfeld_coefficient_mJ_per_K2_per_mol_of_atoms": 0.69, "density_g_per_cm3": 10.93, "volume_Å3_per_atom": 16.28, "magnetic_order": "none", "formation_energy_with_spin_orbit_eV_per_atom": -0.624, "band_gap_with_spin_orbit_eV": 0.0, "states_at_fermi_level_with_spin_orbit_per_eV_per_atom": 0.27, "dimensions_of_bonding": 3, "is_polar": false, "nearest_neighbours_Å": {"Ta–C": 2.18, "Zr–C": 2.31, "Ta–In": 3.05}, "neighbours": {"Zr": "3 C at 2.31 Å, 3 In (1 at 3.05, 1 at 3.06 and 1 at 3.07 Å), 8 Ta (2 at 3.11, 2 at 3.16 and 4 at 3.24 Å) and 1 Zr at 3.24 Å", "Ta1 and Ta2": "3 C at 2.18 to 2.19 Å, 5 Ta at 3.00 to 3.24 Å, 3 In at 3.05 to 3.07 Å and 4 Zr at 3.11 to 3.24 Å", "In1 and In2": "4 Ta at 3.05 to 3.07 Å, 2 Zr at 3.05 to 3.07 Å and 6 In (4 at 3.08 and 2 at 3.48 Å)", "C1 and C2": "4 Ta at 2.18 to 2.19 Å and 2 Zr at 2.31 Å [CTa₄Zr₂ octahedron, angles 87 to 96°]"}, "lowest_mixture_of_other_formulas": [{"formula": "Ta2C", "space_group": "P-3m1", "share_of_atoms": 0.5, "formation_energy_eV_per_atom": -0.698, "structure_is_from": "the Materials Project"}, {"formula": "Zr3InC2", "space_group": "P6_3/mmc", "share_of_atoms": 0.25, "formation_energy_eV_per_atom": -0.916, "structure_is_from": "Alexandria"}, {"formula": "ZrIn6", "space_group": "P6_3/mmc", "share_of_atoms": 0.194, "formation_energy_eV_per_atom": -0.219, "structure_is_from": "our own calculations"}, {"formula": "ZrIn3", "space_group": "I4/mmm", "share_of_atoms": 0.056, "formation_energy_eV_per_atom": -0.335, "structure_is_from": "the Materials Project"}], "energy_above_that_mixture_meV_per_atom": 21}, "notes_on_the_results": {"notes": ["Through its 3 C, Zr shares edges with 1 Zr and 2 Ta, and corners with 1 Zr (Zr–C–Zr 180°) and 8 Ta. Through its 3 C, each Ta shares edges with 1 Zr and 2 Ta, and corners with 4 Zr and 5 Ta (Ta–C–Ta 93 to 180°). That count leaves out In.", "No lower state came from starting with parallel spins."]}, "run_times": {"relaxation_and_ground_state": ["The learned potential PET-MAD, first guess at the structure, which DFT may not use (24 atoms): 11 s on 4 vCPUs (AMD EPYC).", "r²SCAN single point, 5 runs (24 atoms): from 16 s (98 k-points, light settings) to 28 s (243 k-points) on 16 vCPUs (Intel Xeon), summing to 1.9 min.", "r²SCAN relaxation (24 atoms, 120 k-points, 6 steps): 52 s on 16 vCPUs (Intel Xeon).", "r²SCAN single point with band energies (24 atoms, 120 k-points, bands at 164 k-points): 63 s on 16 vCPUs (Intel Xeon).", "r²SCAN single point with density of states (24 atoms, 54 k-points, 432-point k-mesh for the density of states): 39 s on 16 vCPUs (Intel Xeon).", "r²SCAN+SOC single point with density of states (24 atoms, 54 k-points, 432-point k-mesh for the density of states): 3.3 min on 16 vCPUs (Intel Xeon).", "Together these used 2.1 vCPU-hours."]}}